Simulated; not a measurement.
{"formula": "KSb", "space_group": "P2_1/c", "property": "point defect", "of": {"defect": "Se on Sb's site", "site": ["Sb", "4e", 0.3207, 0.5995, 0.2869]}, "method": {"name": "r²SCAN+rVV10 supercell at one k-point, searched from several starting structures in PBEsol, corrected for its size, and set against HSE06's band edges", "program": "VASP 6.6.1, with our DFT code for the band edges and the permittivity, and pydefect 0.10.1 for the correction"}, "notes": ["Charges from +1 to −3 were calculated, in a supercell of 48 atoms whose images lie 10.0 Å apart. There, at one mean-value k-point, away from Γ, VASP relaxed 21 defect structures with PBEsol, and then, with r²SCAN+rVV10, the best at each charge that the defect held. A relaxation stops, often at its first step in the second functional, once it is predicted to gain under 4 meV more in the first or 8 meV in the second, and that gain is counted. One that runs out of steps may have up to 50 meV left. The size correction (after Kumagai and Oba) uses a static permittivity of 8.4 to 12.5 by axis. Of two sites it is on the one that is lowest at a charge of +1, by 0.12 eV in PBEsol. Its other charges were started only there, and on another site its levels may differ.", "The remaining notes are on the crystal's structure and ground state.", "Without spin–orbit coupling, a narrow gap in r²SCAN+rVV10 of a compound of Sb, Te, Hg or Tl can be too wide as well as too narrow."], "caution": "Some of these results are doubtful; see the notes after them.", "structure": {"cell": {"a": 7.149, "b": 6.932, "c": 13.352, "beta": 115.02}, "sites": [["K", "4e", 0.2205, 0.0992, 0.3313], ["K", "4e", 0.2403, 0.6675, 0.5325], ["Sb", "4e", 0.3175, 0.1677, 0.6217], ["Sb", "4e", 0.3207, 0.5995, 0.2869]], "relaxed_in": "r²SCAN+rVV10", "starting_structure": "a measured one from the Crystallography Open Database"}, "values": {"host_band_gap_eV": 1.23, "stable_charges": [1, 0, -1], "transition_levels": [{"charges": "+1/0", "above_valence_band_eV": 0.54, "below_conduction_band_eV": 0.69}, {"charges": "0/-1", "above_valence_band_eV": 0.79, "below_conduction_band_eV": 0.44}], "formation_energy_with_fermi_level_at_valence_band_top_eV": {"+1": 0.68, "0": 1.21, "-1": 2.0, "-2": 3.45, "-3": 4.96}, "formation_energy_with_fermi_level_in_mid_gap_eV": 1.21, "growth_for_these_energies": {"favours_the_defect": "most", "chemical_potentials_from_elements_at_0_K_eV": {"Se": -1.67, "Sb": -0.03}, "in_equilibrium_with": ["solid KSb₂ from the Materials Project", "solid K₂Se from the Materials Project"]}, "unpaired_electrons": {"+1": 0, "0": 1, "-1": 0}, "capture_of_a_carrier": {"charge_before": 1, "captures": "electron", "zero_phonon_line_eV": 0.69, "relaxation_energy_eV": 0.32, "mean_phonon_energy_meV": 12, "huang_rhys_factor": 26.9, "classical_barrier_to_nonradiative_capture_eV": 0.11, "emission_peak_if_radiative_eV": 0.38, "emission_width_at_300_K_eV": 0.3}}, "ground_state": {"method": "r²SCAN+rVV10", "program": "our DFT code", "energy_above_hull_meV_per_atom": 0, "magnetic_order": "none"}, "notes_on_the_results": {"notes": ["Aligned by the mean electrostatic potential, HSE06's valence-band top lies 0.18 eV below r²SCAN+rVV10's, and its conduction-band bottom 0.12 eV above r²SCAN+rVV10's, whose gap is 0.93 eV with the supercell's settings. These values leave out spin–orbit coupling, which narrows the ground state's gap by 0.03 eV. Unless it is said below, a deep level stays put while those edges move, so its depth changes by that edge's shift.", "At a charge of +1, it has 2 Sb at 2.71 to 2.77 Å, where Sb had 2 Sb at 2.86 Å. At a charge of 0, with one unpaired electron and 55% of the atoms' spin on two Sb, it has 2 Sb at 2.83 to 2.97 Å and 2 K at 3.36 Å, where Sb had 2 Sb at 2.86 Å, and lies 0.3 Å off the site. At a charge of −1, it has 1 Sb at 2.68 Å and 1 K at 3.21 Å, where Sb had 2 Sb at 2.86 Å (of which 1 Sb is now 4.22 Å away), and lies 0.6 Å off the site, and one Sb atom has moved 0.8 Å away from the defect's site.", "At a charge of −3 it or the atoms near it can rearrange, but the best such structure that was found misses being stable by 0.50 eV where it comes nearest: it has 6 K at 3.01 to 3.21 Å, where Sb had 2 Sb at 2.86 Å (of which 2 Sb are now 4.30 to 4.45 Å away), and lies 1.3 Å off the site, and 2 K atoms have moved 1.1 to 1.2 Å towards the defect's site.", "At a charge of +1 the defect can capture an electron from the conduction-band bottom, which frees 0.69 eV. The atoms then move, by 4.9 amu^½ Å in mass-weighted distance, and give 0.32 eV to phonons, so the emission peaks at 0.38 eV. Of that relaxation, 0.06 eV is the correction for the cell's size, mostly for the ions' polarisation beyond it. The motion and its forces are only those within the cell. By the forces that set off that motion, the phonons' mean energy is 12 meV, and so the Huang–Rhys factor is 27. That makes the band 0.14 eV wide at half its height in the cold, and 0.30 eV at 300 K. The two states' parabolas cross 0.11 eV up, which is the classical barrier to capture without light. Any error in HSE06's gap passes into these energies. Stiff modes rule the phonons' mean energy, so the Huang–Rhys factor is a lower bound. In our tests in GaN, this method's emission peaks were 0.15 to 0.9 eV too low.", "The size correction reaches 1.6 eV, so the energy at a charge of −3 is less sure. Only the nearest neighbours are listed, so longer bonds may be left out.", "The remaining notes are on the crystal's structure and ground state.", "Learned potentials relaxed some other structures of this formula and put them higher, and DFT didn't calculate them, so one may still be lower."], "on_the_method": {"known_error": "Twenty donors' levels were 0.15 eV from measured ones on average, but the seven deeper than 0.1 eV were 0.4 off and the worst 1.4; formation energies were 0.5 eV off for Schottky and Frenkel pairs, nearly all in halides, and a like calculation of neutral oxygen vacancies was 0.8 eV off."}}, "run_times": {"this_property": ["Our DFT code, r²SCAN single point (16 atoms, 18 k-points): 23 s on 4 vCPUs (Intel Xeon).", "Our DFT code, r²SCAN single point (16 atoms, 72 k-points): 11 s on 16 vCPUs (AMD EPYC).", "Our DFT code, r²SCAN single point with band energies, 3 runs (16 atoms, 48 k-points): from 7 s (bands at 33 k-points) to 18 s (bands at 91 k-points) on 16 vCPUs (AMD EPYC), summing to 34 s.", "Our DFT code, HSE06 single point with band energies (16 atoms, 24 k-points, bands at 4 k-points): 3.6 min on 32 vCPUs (AMD EPYC).", "Our DFT code, r²SCAN single point with band energies (16 atoms, 36 k-points, bands at 4 k-points): 18 s on 4 vCPUs (AMD EPYC).", "Our DFT code, r²SCAN DFPT Γ-point phonons, permittivity and Born charges with their ground state (16 atoms, 48 k-points, further k-points of its own for the field's response): 3.0 min on 16 vCPUs (AMD EPYC).", "pydefect, finite-size charge corrections, 24 runs: 1 to 3 s each on 4 vCPUs (AMD EPYC), summing to 55 s.", "Its runs, timed or not, include those on the perfect crystal, and any on an element, but not those behind its hull of competing phases."]}}